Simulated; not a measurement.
{"formula": "Sn3O4", "space_group": "Pbam", "property": "relaxed structure and formation energy", "method": {"name": "r²SCAN", "program": "our DFT code", "known_error": "On oxides and halides in our tests, it missed measured formation enthalpies by 0.07 eV per atom and volumes by 1% on average. Its competing phases and elements may have used any of our builds. Put on one zero, their energies agreed within 0.13 meV per atom in nine of ten, but about one magnetic run in fifty ended in another state."}, "notes": ["A learned potential took the relaxation's first steps, and DFT finished it. No distortion of lower symmetry was looked for, except any that an order of spins or orbitals brings, so the crystal may be unstable against one.", "The values with spin–orbit coupling rest on a further run, with no atom moved. All the others leave it out. In our tests on six compounds, our DFT code and VASP differed by 0.01 eV per atom on average in the coupling's effect on the formation energy.", "The hull is built from a list of measured and predicted phases of these elements, in the same method. Most of those were relaxed by a learned potential and then loosely by DFT, which in a few left the potential's cell as it was.", "A label such as Sn1 counts that element's sites, in the structure's order.", "The formation energy is relative to grey Sn and O₂ molecules.", "The gap in r²SCAN is typically 20 to 30% too narrow, by our tests."], "structure": {"cell": {"a": 7.695, "b": 9.302, "c": 3.234}, "sites": [["Sn", "2a", 0, 0, 0], ["Sn", "4h", 0.1054, 0.3164, 0.5], ["O", "4g", 0.1682, 0.1726, 0], ["O", "4h", 0.1219, 0.8959, 0.5]], "relaxed_in": "r²SCAN", "before_relaxation": {"source": "a guess, made by putting other elements into another crystal's structure, and relaxing or resizing it with learned potentials", "space_group": "Pbam", "cell": {"a": 7.374, "b": 9.475, "c": 3.235}, "sites": [["Sn", "2a", 0, 0, 0], ["Sn", "4h", 0.0834, 0.3177, 0.5], ["O", "4g", 0.1602, 0.1799, 0], ["O", "4h", 0.1348, 0.9041, 0.5]]}}, "values": {"formation_energy_eV_per_atom": -1.484, "energy_above_hull_meV_per_atom": 118, "cohesive_energy_eV_per_atom": 4.5, "band_gap_eV": 1.34, "gap_is_direct": false, "least_direct_gap_eV": 1.42, "density_g_per_cm3": 6.03, "volume_Å3_per_atom": 16.54, "magnetic_order": "none", "formation_energy_with_spin_orbit_eV_per_atom": -1.473, "band_gap_with_spin_orbit_eV": 1.33, "least_direct_gap_with_spin_orbit_eV": 1.42, "dimensions_of_bonding": 3, "is_polar": false, "nearest_neighbours_Å": {"Sn–O": 2.06}, "neighbours": {"Sn1": "6 O (2 at 2.06 and 4 at 2.11 Å) [SnO₆ octahedron, angles 80 to 100°]", "Sn2": "4 O (2 at 2.15, 1 at 2.22 and 1 at 2.64 Å) [SnO₄, all to one side, with angles of 72, 90, 97 and 151°]", "O1": "3 Sn (1 at 2.06 and 2 at 2.15 Å)", "O2": "4 Sn (2 at 2.11, 1 at 2.22 and 1 at 2.64 Å)"}, "shortest_distances_of_other_pairs_Å": {"Sn–Sn": 3.23}, "lowest_mixture_of_other_formulas": [{"formula": "SnO2", "space_group": "P4_2/mnm", "share_of_atoms": 0.857, "formation_energy_eV_per_atom": -1.869, "structure_is_from": "the Materials Project"}, {"formula": "Sn", "share_of_atoms": 0.143}], "energy_above_that_mixture_meV_per_atom": 118}, "measured": ["Measured on Sn3O4 (phase not stated): optical gap 2.62 eV (hydrothermally grown microspheres).", "Measured on Sn3O4 (phase not stated): optical gap 2.73 eV (microwave-hydrothermal flower-like microspheres)."], "notes_on_the_results": {"notes": ["Through its 6 O, Sn1 shares edges with 6 Sn, and corners with 4 Sn (Sn–O–Sn 125°). Through its 4 O, Sn2 shares edges with 2 Sn, and corners with 6 Sn (Sn–O–Sn 97 to 125°).", "Another structure of this formula, one built by analogy with a form of Pb₃O₄, in space group P4_2/mbc, lies 81 meV per atom below the crystal. That structure has a formation energy of −1.565 eV per atom and 16.7 Å³ per atom, and is listed with 28 atoms in its primitive cell. On its own mesh of k-points, that structure's gap is 1.9 eV in r²SCAN.", "No moments survive from a start with parallel spins.", "The band gap is indirect, from a point near k = (0, 0.44, 0.5) to a point near k = (0.41, 0, 0). The least direct gap lies at a point near k = (0, 0.33, 0.5). Here k is in the reciprocal axes of the conventional cell."]}, "run_times": {"relaxation_and_ground_state": ["The learned potential PET-MAD, first guess at the structure, which DFT may not use (14 atoms): 11 s on 4 vCPUs (Intel Xeon).", "Our DFT code, r²SCAN single point, 3 runs (14 atoms): from 7 s (36 k-points) to 18 s (162 k-points) on 4 vCPUs (AMD EPYC), summing to 38 s.", "Our DFT code, r²SCAN relaxation (14 atoms, 63 k-points, 9 steps): 23 s on 4 vCPUs (AMD EPYC).", "Our DFT code, r²SCAN single point with band energies (14 atoms, 40 k-points, bands at 79 k-points): 11 s on 16 vCPUs (AMD EPYC).", "Our DFT code, r²SCAN single point with band energies, 2 runs (14 atoms, 40 k-points): 11 s (bands at 14 k-points) and 13 s (bands at 38 k-points) on 4 vCPUs (AMD EPYC).", "Our DFT code, r²SCAN+SOC single point with band energies (14 atoms, 36 k-points, bands at 14 k-points): 14 s on 16 vCPUs (AMD EPYC).", "Together these used 13 vCPU-minutes."]}}